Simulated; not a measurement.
{"formula": "Ba3Bi2O6", "space_group": "I4/mmm", "property": "relaxed structure and formation energy", "method": {"name": "r²SCAN", "program": "dft", "known_error": "On oxides and halides in our tests, it missed measured formation enthalpies by 0.07 eV per atom and volumes by 1% on average. Its competing phases and elements may have used any of our builds. Put on one zero, their energies agreed within 0.13 meV per atom in nine of ten, but about one magnetic run in fifty ended in another state."}, "notes": ["A learned potential took the relaxation's first steps, and DFT finished it. No distortion of lower symmetry was looked for, except any that an order of spins or orbitals brings, so the crystal may be unstable against one.", "The values with spin–orbit coupling rest on a further run, with no atom moved. All the others leave it out. In our tests on four compounds of Pb, formation energies lay 0.12 eV per atom below measured enthalpies on average without the coupling, and 0.03 below with it.", "The hull is built from a list of measured and predicted phases of these elements, in the same method. Most of those were relaxed by a learned potential and then loosely by DFT, which in a few left the potential's cell as it was.", "Without spin–orbit coupling, which lowers free atoms of Tl, Pb, Bi and Po, the cohesive energy is too high.", "A label such as Ba1 counts that element's sites, in the structure's order.", "The formation energy is relative to bcc Ba, rhombohedral Bi and O₂ molecules."], "structure": {"cell": {"a": 4.569, "c": 20.377}, "sites": [["Ba", "2a", 0, 0, 0], ["Ba", "4e", 0, 0, 0.1808], ["Bi", "4e", 0, 0, 0.4067], ["O", "4e", 0, 0, 0.3041], ["O", "8g", 0, 0.5, 0.0927]], "relaxed_in": "r²SCAN", "before_relaxation": {"source": "a calculated one, made by putting other elements into a structure from the Materials Project or the Crystallography Open Database and relaxing it with the learned potential PET-OMat", "space_group": "I4/mmm", "cell": {"a": 4.623, "c": 20.624}, "sites": [["Ba", "2a", 0, 0, 0], ["Ba", "4e", 0, 0, 0.1806], ["Bi", "4e", 0, 0, 0.4067], ["O", "4e", 0, 0, 0.3034], ["O", "8g", 0, 0.5, 0.0909]]}}, "values": {"formation_energy_eV_per_atom": -2.18, "energy_above_hull_meV_per_atom": 42, "cohesive_energy_eV_per_atom": 4.7, "band_gap_eV": 0.72, "gap_is_direct": false, "least_direct_gap_eV": 1.29, "density_g_per_cm3": 7.23, "volume_Å3_per_atom": 19.33, "magnetic_order": "none", "formation_energy_with_spin_orbit_eV_per_atom": -2.106, "band_gap_with_spin_orbit_eV": 0.68, "least_direct_gap_with_spin_orbit_eV": 0.96, "dimensions_of_bonding": 3, "is_polar": false, "nearest_neighbours_Å": {"Bi–O": 2.09, "Ba–O": 2.51}, "neighbours": {"Ba1": "8 O at 2.96 Å [BaO₈ cube]", "Ba2": "9 O (1 at 2.51, 4 at 2.91 and 4 at 3.25 Å)", "Bi": "5 O (1 at 2.09 and 4 at 2.28 Å) [BiO₅ square pyramid]", "O1": "1 Bi at 2.09 Å and 5 Ba (1 at 2.51 and 4 at 3.25 Å)", "O2": "2 Bi at 2.28 Å (179° apart) and 4 Ba (2 at 2.91 and 2 at 2.96 Å)"}, "shortest_distances_of_other_pairs_Å": {"Ba–Ba": 3.69, "Ba–Bi": 3.69, "Bi–Bi": 3.8}, "lowest_mixture_of_other_formulas": [{"formula": "Ba2Bi2O5", "space_group": "P2_1/c", "share_of_atoms": 0.818, "formation_energy_eV_per_atom": -2.091, "structure_is_from": "the Materials Project"}, {"formula": "BaO", "space_group": "Fm-3m", "share_of_atoms": 0.182, "formation_energy_eV_per_atom": -2.759, "structure_is_from": "the Materials Project"}], "energy_above_that_mixture_meV_per_atom": 33}, "notes_on_the_results": {"notes": ["Through its 8 O, Ba1 shares faces with 2 Ba, edges with 4 Ba and 8 Bi, and corners with 8 Ba. Through its 9 O, Ba2 shares faces with 5 Ba and 4 Bi, edges with 4 Ba, and corners with 8 Ba and 1 Bi. Through its 5 O, Bi shares faces with 4 Ba, edges with 4 Ba, and corners with 1 Ba and 4 Bi (Bi–O–Bi 179°).", "The crystal lies 42 meV per atom above another structure of this formula, one built by analogy with a form of Ba₃Sb₂O₆, in space group P-1. That structure has a formation energy of −2.222 eV per atom and 21.0 Å³ per atom, and is listed with 33 atoms in its primitive cell. On its own mesh of k-points, that structure's gap is 3.4 eV in r²SCAN.", "The relaxed crystal is itself among the listed phases, one from Alexandria.", "No moments survive from a start with parallel spins.", "The band gap is indirect, from the zone-boundary point k = (0.5, 0.5, 0) to a point near k = (0.35, 0.35, 0). At their nearest, the two edges' k-points lie 0.29 Å⁻¹ apart. The least direct gap lies at a point near k = (0.45, 0.45, 0). Here k is in the reciprocal axes of the conventional cell.", "At its size, the gap in r²SCAN is typically 20 to 40% too narrow, by our tests, and can be under half the real one."]}, "run_times": {"relaxation_and_ground_state": ["The learned potential PET-MAD, first guess at the structure, which DFT may not use (11 atoms): 14 s on 4 vCPUs (AMD EPYC).", "r²SCAN single point, 3 runs (11 atoms): from 7 s (64 k-points) to 11 s (75 k-points, spin-polarised) on 4 vCPUs (AMD EPYC), summing to 28 s.", "r²SCAN relaxation (11 atoms, 75 k-points, 6 steps): 10 s on 4 vCPUs (AMD EPYC).", "r²SCAN single point with band energies, 3 runs (11 atoms, 100 k-points): from 7 s (bands at 10 k-points) to 17 s (bands at 67 k-points) on 4 vCPUs (AMD EPYC), summing to 35 s.", "r²SCAN+SOC single point with band energies (11 atoms, 64 k-points, bands at 10 k-points): 8 s on 16 vCPUs (Intel Xeon).", "Together these used 7.9 vCPU-minutes."]}}